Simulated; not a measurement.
{"formula": "CdAlSbTe", "space_group": "R3m", "property": "surface energy and band edges", "of": {"face": "(1 1 -2 0)", "termination": "CdAlSbTe, with CdAlSbTe at 2.22 Å beneath it as cut"}, "method": {"name": "r²SCAN+rVV10 on a slab, with HSE06 for the band edges that are marked so", "program": "dft", "known_error": "In our tests on ten faces, ionisation energies were on average 0.4 eV off in HSE06 and 0.8 in r²SCAN, and up to 1.1 and 1.7 too low (MgO), and seven faces' affinities 0.3 and 0.4 eV off on average, and up to 0.9 and 1.2; the surface energy is untested."}, "notes": ["The cut breaks 3.5 Al–Sb (2.69 Å) and 3.5 Cd–Te (2.82 Å) bonds per nm², for the two new faces together.", "The slab is bare and stoichiometric. A learned potential (PET-OMat) chose its cut and starting positions, from which r²SCAN+rVV10 relaxed it, with its middle held. A reconstruction may have been missed.", "The remaining notes are on the crystal's structure and ground state.", "The gap in r²SCAN+rVV10 is typically 20 to 30% too narrow, by our tests.", "With spin–orbit coupling a gap in r²SCAN+rVV10 is usually too narrow, so it needn't be nearer the real one than the gap without."], "values": {"surface_energy_J_per_m2": 0.52, "ionisation_energy_eV": 5.19, "electron_affinity_eV": 3.69, "ionisation_energy_hse06_eV": 5.37, "electron_affinity_hse06_eV": 3.59, "gap_at_face_eV": 1.5, "tensile_surface_stress_averaged_over_directions_N_per_m": 0.5, "outer_atoms_move_out_from_slab_middle_A": {"Cd": -0.46, "Al": -0.63, "Sb": 0.18, "Te": 0.36}}, "structure": {"cell": {"a": 4.44, "c": 22.177}, "sites": [["Cd", "3a", 0, 0, 0], ["Al", "3a", 0, 0, 0.4946], ["Sb", "3a", 0, 0, 0.1249], ["Te", "3a", 0, 0, 0.614]], "relaxed_in": "r²SCAN+rVV10", "starting_structure": "a calculated one from the Materials Project", "slab": {"atoms": 40, "thickness_A": 22.2, "surface_cell": {"a": 7.69, "b": 7.82, "gamma": 70.9}}}, "ground_state": {"method": "r²SCAN+rVV10", "program": "dft", "energy_above_hull_meV_per_atom": 15, "magnetic_order": "none"}, "notes_on_the_results": {"notes": ["The values leave out spin–orbit coupling, which takes the crystal's gap from 1.50 to 1.27 eV, and can move both band edges."]}, "run_times": {"this_property": ["The learned potential PET-OMat, first guess at the structure, which DFT may not use (4 atoms): 13 s on 4 vCPUs (Intel Xeon).", "The learned potential PET-OMat, screening and relaxations of candidate slabs, 4 runs (at most 128 atoms): from 35 s (1 face) to 3.4 min (12 faces) on 16 vCPUs (AMD EPYC), summing to 5.8 min.", "r²SCAN+rVV10 relaxation in a fixed cell, 6 runs (cell with vacuum): from 22 s (16 atoms, 16 k-points, 5 steps) to 78 s (24 atoms, 45 k-points, 5 steps) on 16 vCPUs (AMD EPYC), summing to 4.2 min.", "r²SCAN+rVV10 relaxation in a fixed cell (40 atoms, 9 k-points, cell with vacuum, 5 steps): 3.2 min on 4 vCPUs (Intel Xeon 6975P-C).", "r²SCAN+rVV10 single point, 16 runs: from 9 s (4 atoms, 99 k-points) to 4.8 min (24 atoms, 104 k-points, cell with vacuum) on 4 vCPUs, summing to 20 min.", "r²SCAN+rVV10 single point, 9 runs: from 18 s (16 atoms, 28 k-points, cell with vacuum) to 4.4 min (48 atoms, 49 k-points, cell with vacuum) on 16 vCPUs (AMD EPYC), summing to 12 min.", "r²SCAN+rVV10 single point with band energies, 2 runs (cell with vacuum): 72 s (24 atoms, 28 k-points, bands at 35 k-points) and 78 s (40 atoms, 9 k-points, bands at 20 k-points) on 16 vCPUs (AMD EPYC).", "r²SCAN+rVV10 single point with band energies, 2 runs (4 atoms, bands at 1 k-point): 4 s (64 k-points) and 7 s (108 k-points) on 4 vCPUs.", "HSE06 single point (4 atoms, 108 k-points): 13 s on 16 vCPUs (AMD EPYC).", "HSE06 single point, 3 runs (cell with vacuum): from 6.8 min (16 atoms, 15 k-points) to 9.5 min (16 atoms, 16 k-points) on 16 vCPUs (AMD EPYC), summing to 25 min.", "Together these used 15 vCPU-hours.", "These runs were for 5 cuts of its faces together."]}}